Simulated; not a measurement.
{"formula": "GaSiTe", "space_group": "R-3m", "property": "refractive index and optical absorption", "method": {"name": "r²SCAN+rVV10 by independent particles, moved to HSE06's gap, without excitons, local fields, phonons or spin–orbit coupling", "program": "dft", "known_error": "In our tests on 54 crystals with direct gaps over 1.2 eV, it missed the refractive index measured below the gap by 3% on average, while Abbe numbers were about a quarter too high, and absorption near the edge was often only half the measured."}, "notes": ["Local fields would lower the index and the absorption most for light polarised perpendicular to its layers. In our tests on four layered semiconductors, that index less the one within the layers was 0.2 to 0.6 too high, so a large birefringence may be half the real one, and a small one many times too small or of the wrong sign. If p, d or f levels of Te form a band edge, spin–orbit coupling mixes them, which can brighten a weak or forbidden transition, though not one that parity forbids, and can shrink the spread between polarisations.", "The onsets share the error of HSE06's gap. In our tests on 150 semiconductors to which it gave 1 to 4 eV, HSE06 missed the measured gap by 0.3 eV on average, and was up to about 1 eV too narrow in ionic ones.", "Coordinates of k are in the reciprocal axes of the conventional cell.", "The remaining notes are on the crystal's structure and ground state.", "Without spin–orbit coupling, a narrow gap in r²SCAN+rVV10 of a compound of Sb, Te, Hg or Tl can be too wide as well as too narrow."], "caution": "Some of these results are doubtful; see the notes after them.", "values": {"refractive_index_at_long_wavelengths": 3.09, "electronic_permittivity": 9.56, "refractive_index_at_589_nm": 3.52, "refractive_index_at_589_nm_by_polarisation": {"across c": 3.53, "along c": 3.52}, "birefringence_at_long_wavelengths": 0.093, "birefringence_at_589_nm": 0.008, "abbe_number": null, "onset_of_direct_absorption_at_1_per_μm_eV": 2.44, "onset_above_band_gap_eV": 1.27, "onset_of_direct_absorption_at_10_per_μm_eV": 2.82, "direct_absorption_at_589_nm_per_μm": 0.24, "efficiency_of_an_ideal_solar_cell_0.5_μm_thick_by_direct_absorption_percent": 7.8}, "structure": {"cell": {"a": 3.982, "c": 34.869}, "sites": [["Ga", "6c", 0, 0, 0.2455], ["Si", "6c", 0, 0, 0.177], ["Te", "6c", 0, 0, 0.3841]], "relaxed_in": "r²SCAN+rVV10", "starting_structure": "a calculated one, made by putting other elements into a structure from the Materials Project or the Crystallography Open Database and relaxing it with the learned potential PET-OMat"}, "ground_state": {"method": "r²SCAN+rVV10", "program": "dft", "energy_above_hull_meV_per_atom": 25, "magnetic_order": "none"}, "notes_on_the_results": {"notes": ["Every transition is moved up by 0.37 eV, which makes the least direct gap 1.62 eV, as in HSE06. The band gap in HSE06 is 1.17 eV, and without phonons nothing is absorbed between the two.", "The transition across r²SCAN+rVV10's least direct gap, at the zone-boundary point k = (0, 0, 1.5), is weak: its Kane energy 2|p|²/m is 0.31 eV, as a mean over polarisations (0.00 across c and 0.92 along c). The first transition at that point whose mean Kane energy is 1 eV or more lies 0.48 eV higher.", "Direct absorption that is under 1 per μm, but can still matter in a thick piece, begins at the least direct gap of 1.62 eV.", "Some polarisation reaches 1 per μm at 2.13 eV, and at 2.58 eV all of them do, a spread of 0.45 eV. By axis, it is first reached at 2.58 eV across c and 2.13 eV along c.", "Up to 9 eV, the mean ε₂, smoothed, has a peak of 24 at 4.3 eV.", "Light of 589 nm lies above the direct gap, so the index there is the real part of a complex one, which we haven't tested and which can change fast with the wavelength. The mean index rises by 0.4651 from 656 to 486 nm, for an Abbe number of 5.4, which doesn't count, since the crystal absorbs at or near those wavelengths.", "Sunlight (AM1.5G) offers 41.5 mA/cm² above the band gap of 1.17 eV, of which a film 500 nm thick on a mirror, with no reflection at its front, absorbs 10.1 by direct transitions. With only the radiative loss of a perfect absorber with that gap, a film's efficiency would be 7.8%. With so indirect a gap a real film also absorbs with a phonon's help, as silicon does, and could be far more efficient.", "Spin–orbit coupling, which is left out, narrows the least direct gap by 0.09 eV, and may move the onsets by as much."]}, "run_times": {"this_property": ["HSE06 single point with band energies (6 atoms, 98 k-points, bands at 3 k-points): 17 s on 16 vCPUs (AMD EPYC).", "r²SCAN+rVV10 single point with independent-particle optics, 2 runs (6 atoms, 196 k-points): 17 s (1 k-point for the optics, 10 empty bands) and 2.0 min (30 empty bands) on 4 vCPUs (AMD EPYC).", "Together these used 14 vCPU-minutes."]}}